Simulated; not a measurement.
{"material": "amorphous Ga₀.₉Ta₀.₁O₁.₆ on Ge", "family": "amorphous insulators on silicon, germanium and other cubic channels", "design": {"channel": "Ge", "host": "Ga", "guest": "Ta", "share": 0.1, "nitrogen": 0}, "what": "one cell of amorphous Ga₀.₉Ta₀.₁O₁.₆", "formula": "Ga41Ta5O74", "method": "Quenched from the melt with the learned potential PET-MAD, which also gave the vibrations, and relaxed with its cell in r²SCAN (our DFT code). The gap with vibrations is from one snapshot, so its difference from the gap at rest is noisy. A gap is at Γ. It passes over one filled level for every 20 anions, and up to as many empty ones that are spread over fewer than ten atoms. The optical permittivity is from r²SCAN in VASP.", "check_against_measurements": {"summary": "This method failed its check, against internal photoemission from one group on 12 channels and photoemission from seven groups on silicon. Between channels, a change in the insulator's conduction edge over the channel's valence edge was 0.68 eV off (root mean square), where 0.5 was allowed and predicting no change gives 0.70. A change of insulator was 0.69 eV off for electrons, against 0.64, and 0.87 for holes, against 0.92. Without silica, both were about twice as far off as predicting no change. Against internal photoemission, the conduction edges of insulators other than silica lay 0.5 eV too low on silicon, on average, and 0.5 eV too high on germanium. Barriers for holes were 0.7 eV too high on average, and Al₂O₃'s and HfO₂'s on silicon 0.9 to 2.3 eV too high. Nine of the alloy channels weren't compared, SiGe among them. The channel's gap, which the barrier for electrons subtracts, is unchecked, as are the density, the permittivity and the bonds.", "properties": {}}, "caveats": ["By our own rule, a cell is partly crystallised if its cations' strongest Bragg peak is over half a perfect crystal's. Glassy ones have 0.15 to 0.4 of it, and some lie between.", "The hybrid's gaps of these glasses can miss those of real films by about 2 eV either way. Silica's is 9.9 eV against a measured 8.9 (Afanas'ev and Stesmans, 2000)."], "quench_ps": 15.0, "partly_crystallised": false, "density_g_cm3": 5.603, "optical_permittivity_zz": 3.607, "gap_ev": {"r2scan": 2.887, "hse06": 4.063, "dielectric_dependent_pbe0": 5.082, "dielectric_dependent_pbe0_with_vibrations": 4.992}, "cations": {"Ga": {"anions_around": 4.512, "median_bond_angstrom": 1.89}, "Ta": {"anions_around": 6.0, "median_bond_angstrom": 2.008}}, "largest_force_left_ev_angstrom": 0.049, "structure_from_learned_potential": {"lattice_angstrom": [[11.394, 0.0, 0.0], [0.0, 11.394, 0.0], [0.0, 0.0, 11.394]], "sites_fractional": [["O", 0.6763, 0.8362, 0.1567], ["Ga", 0.9217, 0.5818, 0.4491], ["O", 0.8121, 0.3747, 0.6691], ["O", 0.0617, 0.5414, 0.1478], ["Ga", 0.4976, 0.5875, 0.1227], ["O", 0.7368, 0.1632, 0.2626], ["Ga", 0.0828, 0.6932, 0.7935], ["O", 0.0151, 0.6971, 0.9321], ["O", 0.1578, 0.2431, 0.5124], ["Ga", 0.7645, 0.8101, 0.7913], ["O", 0.8587, 0.4435, 0.9847], ["O", 0.4997, 0.107, 0.8629], ["O", 0.6328, 0.2788, 0.0297], ["Ta", 0.7218, 0.018, 0.1858], ["O", 0.4108, 0.9474, 0.2335], ["O", 0.9282, 0.7465, 0.4594], ["O", 0.4325, 0.4587, 0.2029], ["O", 0.4574, 0.7368, 0.1938], ["Ga", 0.1114, 0.1689, 0.3066], ["Ga", 0.9048, 0.4964, 0.1366], ["O", 0.8387, 0.1996, 0.8666], ["O", 0.6239, 0.9869, 0.3282], ["O", 0.2891, 0.7256, 0.5952], ["O", 0.0104, 0.8108, 0.1499], ["O", 0.0042, 0.5514, 0.7306], ["Ga", 0.8807, 0.044, 0.9069], ["Ga", 0.7533, 0.5798, 0.9571], ["O", 0.9609, 0.1622, 0.377], ["Ga", 0.5351, 0.8486, 0.299], ["Ga", 0.0806, 0.6895, 0.0724], ["O", 0.5942, 0.4108, 0.4225], ["Ga", 0.3229, 0.7188, 0.9344], ["O", 0.0337, 0.4791, 0.4795], ["Ga", 0.183, 0.978, 0.9237], ["Ga", 0.5849, 0.8078, 0.0219], ["O", 0.0815, 0.8119, 0.685], ["O", 0.4325, 0.5942, 0.4334], ["Ga", 0.3909, 0.1065, 0.2454], ["O", 0.351, 0.3378, 0.4575], ["Ga", 0.2455, 0.8697, 0.685], ["O", 0.0934, 0.1525, 0.1423], ["O", 0.2633, 0.118, 0.3515], ["O", 0.4623, 0.1023, 0.4964], ["Ga", 0.7364, 0.0525, 0.6026], ["O", 0.6892, 0.4566, 0.8521], ["Ga", 0.6887, 0.3378, 0.5512], ["O", 0.658, 0.8803, 0.8896], ["Ga", 0.0042, 0.9624, 0.673], ["O", 0.799, 0.5969, 0.5619], ["Ga", 0.3247, 0.5911, 0.6768], ["Ga", 0.3226, 0.4298, 0.9414], ["O", 0.2293, 0.1365, 0.9136], ["O", 0.4435, 0.8373, 0.9511], ["O", 0.5995, 0.0384, 0.0789], ["O", 0.2509, 0.5001, 0.339], ["Ga", 0.8396, 0.5355, 0.7092], ["Ga", 0.1847, 0.1924, 0.7655], ["O", 0.2128, 0.3684, 0.8419], ["O", 0.4952, 0.2191, 0.2913], ["O", 0.3758, 0.1625, 0.0937], ["O", 0.8295, 0.3723, 0.2086], ["O", 0.8336, 0.6399, 0.0914], ["Ga", 0.5456, 0.4472, 0.782], ["Ta", 0.4378, 0.4477, 0.3648], ["O", 0.8057, 0.3741, 0.4343], ["O", 0.5706, 0.3196, 0.673], ["O", 0.8743, 0.959, 0.2589], ["Ga", 0.8984, 0.2462, 0.7171], ["O", 0.4783, 0.8388, 0.4559], ["O", 0.7015, 0.794, 0.6459], ["Ga", 0.5224, 0.1682, 0.0159], ["Ga", 0.4619, 0.2225, 0.7539], ["Ga", 0.1162, 0.4377, 0.7376], ["O", 0.1963, 0.9459, 0.0936], ["O", 0.4469, 0.3458, 0.8689], ["O", 0.6964, 0.1785, 0.5042], ["O", 0.2354, 0.6218, 0.8139], ["O", 0.4096, 0.9041, 0.7124], ["O", 0.0276, 0.9998, 0.9638], ["O", 0.6099, 0.6469, 0.0073], ["Ga", 0.7222, 0.4592, 0.3154], ["Ga", 0.4626, 0.9573, 0.5685], ["O", 0.8008, 0.943, 0.4962], ["Ga", 0.2215, 0.2045, 0.0579], ["Ga", 0.1804, 0.9335, 0.4218], ["O", 0.1313, 0.0341, 0.7457], ["O", 0.0864, 0.9904, 0.2997], ["O", 0.8756, 0.9306, 0.7872], ["Ta", 0.0178, 0.9697, 0.1382], ["O", 0.6793, 0.7519, 0.365], ["O", 0.8474, 0.0235, 0.0634], ["O", 0.6007, 0.0062, 0.6695], ["O", 0.3238, 0.1939, 0.6763], ["O", 0.6352, 0.5605, 0.2224], ["O", 0.4742, 0.568, 0.7148], ["O", 0.0523, 0.2854, 0.7241], ["O", 0.2772, 0.9659, 0.5466], ["Ga", 0.3003, 0.8362, 0.18], ["Ga", 0.1818, 0.4454, 0.2014], ["Ga", 0.7413, 0.689, 0.2175], ["Ga", 0.5876, 0.1389, 0.3903], ["O", 0.845, 0.5791, 0.3076], ["O", 0.3929, 0.5686, 0.9851], ["O", 0.2463, 0.8029, 0.343], ["O", 0.7994, 0.6549, 0.818], ["O", 0.042, 0.9626, 0.5131], ["O", 0.2415, 0.715, 0.0818], ["O", 0.2248, 0.4732, 0.6148], ["Ga", 0.8505, 0.2617, 0.3259], ["Ga", 0.9311, 0.0004, 0.4044], ["O", 0.1172, 0.3329, 0.3017], ["O", 0.2409, 0.3672, 0.0734], ["Ga", 0.3132, 0.1725, 0.5074], ["Ga", 0.5202, 0.9473, 0.8211], ["Ga", 0.3538, 0.7337, 0.4476], ["Ga", 0.7536, 0.3255, 0.9452], ["Ta", 0.7711, 0.7719, 0.5009], ["Ta", 0.1749, 0.3985, 0.4622], ["O", 0.234, 0.8431, 0.855], ["O", 0.8851, 0.1038, 0.6454]]}, "structure_after_r2scan": {"lattice_angstrom": [[11.431, 0.028, 0.054], [0.028, 11.149, 0.045], [0.054, 0.045, 11.505]], "sites_fractional": [["O", 0.6788, 0.8382, 0.1554], ["Ga", 0.921, 0.5809, 0.4468], ["O", 0.8126, 0.3752, 0.6704], ["O", 0.0612, 0.5393, 0.149], ["Ga", 0.4989, 0.5861, 0.1212], ["O", 0.7315, 0.1688, 0.2658], ["Ga", 0.0858, 0.6933, 0.7965], ["O", 0.0181, 0.6932, 0.9343], ["O", 0.1568, 0.2401, 0.5132], ["Ga", 0.762, 0.8112, 0.7872], ["O", 0.8608, 0.4383, 0.9819], ["O", 0.4986, 0.1081, 0.8625], ["O", 0.6328, 0.2767, 0.0307], ["Ta", 0.7201, 0.022, 0.1857], ["O", 0.4101, 0.9497, 0.2355], ["O", 0.9242, 0.7502, 0.4581], ["O", 0.4286, 0.4577, 0.2008], ["O", 0.4576, 0.738, 0.1923], ["Ga", 0.1091, 0.1674, 0.3057], ["Ga", 0.9073, 0.4918, 0.1292], ["O", 0.8388, 0.1969, 0.865], ["O", 0.6206, 0.9901, 0.3263], ["O", 0.2887, 0.7295, 0.596], ["O", 0.0073, 0.8077, 0.1501], ["O", 0.0063, 0.5524, 0.7309], ["Ga", 0.881, 0.0392, 0.9077], ["Ga", 0.7537, 0.5797, 0.9564], ["O", 0.9597, 0.1594, 0.3777], ["Ga", 0.533, 0.8488, 0.3013], ["Ga", 0.0833, 0.6883, 0.0725], ["O", 0.5971, 0.4087, 0.4209], ["Ga", 0.3256, 0.7181, 0.9351], ["O", 0.0365, 0.4821, 0.4806], ["Ga", 0.184, 0.9728, 0.9313], ["Ga", 0.5861, 0.8142, 0.0225], ["O", 0.0831, 0.8115, 0.6861], ["O", 0.4339, 0.588, 0.4336], ["Ga", 0.3899, 0.1115, 0.2478], ["O", 0.3494, 0.3345, 0.4562], ["Ga", 0.2426, 0.8793, 0.6863], ["O", 0.0906, 0.1536, 0.1424], ["O", 0.2598, 0.1126, 0.3507], ["O", 0.4627, 0.1033, 0.4948], ["Ga", 0.7367, 0.0529, 0.6004], ["O", 0.6868, 0.4561, 0.8565], ["Ga", 0.6911, 0.342, 0.5521], ["O", 0.6581, 0.8834, 0.8868], ["Ga", 0.0049, 0.9639, 0.6713], ["O", 0.7991, 0.5958, 0.5621], ["Ga", 0.3255, 0.5923, 0.6771], ["Ga", 0.3205, 0.4316, 0.9375], ["O", 0.2281, 0.133, 0.9169], ["O", 0.4445, 0.8409, 0.9503], ["O", 0.5975, 0.0363, 0.0789], ["O", 0.2527, 0.5018, 0.3388], ["Ga", 0.8446, 0.5369, 0.708], ["Ga", 0.1877, 0.1926, 0.7696], ["O", 0.2138, 0.3637, 0.8396], ["O", 0.4908, 0.2288, 0.2949], ["O", 0.3751, 0.1656, 0.0958], ["O", 0.8314, 0.3731, 0.2108], ["O", 0.8322, 0.6368, 0.0899], ["Ga", 0.5467, 0.4518, 0.7838], ["Ta", 0.4405, 0.4396, 0.3612], ["O", 0.8096, 0.3788, 0.4358], ["O", 0.5722, 0.3244, 0.6728], ["O", 0.8709, 0.9607, 0.2581], ["Ga", 0.9, 0.245, 0.7176], ["O", 0.4768, 0.8373, 0.4576], ["O", 0.6992, 0.7943, 0.6438], ["Ga", 0.5196, 0.1679, 0.0137], ["Ga", 0.4627, 0.2246, 0.751], ["Ga", 0.1189, 0.4368, 0.7357], ["O", 0.1958, 0.9445, 0.0973], ["O", 0.4462, 0.3469, 0.8671], ["O", 0.6963, 0.1809, 0.5036], ["O", 0.2368, 0.6149, 0.8156], ["O", 0.407, 0.9075, 0.7117], ["O", 0.027, 0.9944, 0.9656], ["O", 0.6108, 0.6496, 0.0071], ["Ga", 0.7235, 0.4613, 0.3151], ["Ga", 0.4669, 0.9566, 0.5696], ["O", 0.7981, 0.9435, 0.4929], ["Ga", 0.2203, 0.2043, 0.0584], ["Ga", 0.1832, 0.9366, 0.4195], ["O", 0.1345, 0.0322, 0.7432], ["O", 0.0821, 0.9853, 0.299], ["O", 0.8787, 0.9268, 0.788], ["Ta", 0.0137, 0.9697, 0.1391], ["O", 0.6751, 0.7532, 0.3637], ["O", 0.8469, 0.0281, 0.0644], ["O", 0.6007, 0.0077, 0.6691], ["O", 0.3251, 0.1927, 0.6779], ["O", 0.634, 0.5604, 0.2212], ["O", 0.4749, 0.5752, 0.7166], ["O", 0.0527, 0.2833, 0.725], ["O", 0.276, 0.976, 0.5451], ["Ga", 0.3024, 0.8346, 0.1826], ["Ga", 0.1863, 0.4476, 0.2021], ["Ga", 0.7417, 0.69, 0.2162], ["Ga", 0.587, 0.1447, 0.3904], ["O", 0.8416, 0.5846, 0.3097], ["O", 0.3965, 0.5685, 0.9832], ["O", 0.249, 0.8018, 0.3449], ["O", 0.8015, 0.6547, 0.817], ["O", 0.0438, 0.961, 0.5124], ["O", 0.2434, 0.7127, 0.0828], ["O", 0.2271, 0.4729, 0.6141], ["Ga", 0.8499, 0.2615, 0.3294], ["Ga", 0.9324, 0.9926, 0.4036], ["O", 0.1211, 0.3327, 0.3027], ["O", 0.2374, 0.3704, 0.0697], ["Ga", 0.3073, 0.1606, 0.5127], ["Ga", 0.5172, 0.9465, 0.8204], ["Ga", 0.3536, 0.7289, 0.4495], ["Ga", 0.7528, 0.3221, 0.944], ["Ta", 0.7662, 0.769, 0.4986], ["Ta", 0.1774, 0.3985, 0.4623], ["O", 0.2344, 0.8398, 0.8561], ["O", 0.8854, 0.1021, 0.6435]]}, "run_times": ["r²SCAN and HSE06 on the channel's crystal in our DFT code (8 atoms): 44 s on 16 vCPUs (Intel Xeon).", "melt, quench and vibrations of the glass with PET-MAD, 6 runs (120 atoms): 2,611 to 5,065 s each on 4 vCPUs (AMD EPYC).", "r²SCAN relaxation of the glass in our DFT code, 6 runs (120 atoms): 136 to 478 s each on 16 vCPUs (AMD EPYC, Intel Xeon).", "levels of the glass in our DFT code, once with HSE06 and twice with dielectric-dependent PBE0, 6 runs (120 atoms): 366 to 683 s each on 16 vCPUs (AMD EPYC).", "melt and quench of the insulator on the channel with PET-MAD, 10 runs (250 atoms): 560 to 2,364 s each on 16 vCPUs (AMD EPYC, Intel Xeon).", "r²SCAN relaxation of the stack in our DFT code, 10 runs (250 atoms): 265 to 621 s each on 16 vCPUs (AMD EPYC, Intel Xeon)."]}